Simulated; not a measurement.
{"formula": "Mg7Sn", "space_group": "P-6m2", "property": "plasma frequency and Fermi velocity", "method": {"name": "r²SCAN", "program": "The DFT code and BoltzTraP2 26.3.1", "known_error": "In our tests on 28 metals, its plasma frequencies missed the measured ones by 13% in the median and were mostly too high, most of all in the magnets Fe and FeSn, at 1.7 and 2.6 times the measured."}, "notes": ["BoltzTraP2 interpolated the bands from 1530 irreducible k-points. The sums over the Fermi surface are at 300 K, without spin–orbit coupling. The plasma frequency is Drude's, unscreened. All electrons are taken to have one mean free path λ, which isn't calculated. Correlations that make electrons heavier are left out."], "caution": "The crystal's structure or ground state is in some doubt; see the notes after the results.", "values": {"plasma_frequency_eV": 5.78, "rms_fermi_velocity_1e5_m_per_s": 8.46, "resistivity_times_mean_free_path_1e-16_ohm_m2": 13.2, "lowest_plasma_frequency_eV": 5.66, "highest_plasma_frequency_eV": 6.01, "resistivity_times_mean_free_path_along_best_axis_1e-16_ohm_m2": 12.4, "resistivity_times_mean_free_path_along_worst_axis_1e-16_ohm_m2": 13.7}, "structure": {"cell": {"a": 6.337, "c": 5.186}, "sites": [["Mg", "1a", 0, 0, 0], ["Mg", "3j", 0.5015, 0.4985, 0], ["Mg", "3k", 0.8341, 0.1659, 0.5], ["Sn", "1d", "1/3", "2/3", 0.5]], "relaxed_in": "r²SCAN", "starting_structure": "a calculated one from the Materials Project"}, "ground_state": {"method": "r²SCAN", "program": "dft", "energy_above_hull_meV_per_atom": 54, "magnetic_order": "none"}, "notes_on_the_results": {"notes": ["The plasma frequency is 5.66 eV in the ab plane and 6.01 along c, with a root mean square of 5.78. On their own k-mesh, these sums have 0.40 states per eV and atom at the Fermi level.", "The resistivity times λ is 13.7 × 10⁻¹⁶ Ω m² in the ab plane and 12.4 along c, with a harmonic mean of 13.2.", "The remaining notes are on the crystal's structure and ground state.", "Another structure of this formula, one from Alexandria in space group I4/mmm, lies 12 meV per atom below the crystal."]}, "run_times": {"this_property": ["r²SCAN single point with band energies, 2 runs (8 atoms, 288 k-points): 12 s (bands at 50 k-points) and 26 s (bands at 112 k-points) on 4 vCPUs.", "r²SCAN single point with band energies, 7 runs (8 atoms, 288 k-points): from 11 s (bands at 624 k-points) to 37 s (bands at 320 k-points) on 16 vCPUs, summing to 2.7 min.", "BoltzTraP2, band interpolation and Boltzmann transport, 5 runs (8 atoms, 8 bands): from 11 s (50 irreducible k-points) to 32 s (1,530 irreducible k-points) on 4 vCPUs (AMD EPYC), summing to 78 s.", "Together these used 51 vCPU-minutes."]}}